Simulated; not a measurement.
{"series": "Sc(CH3C(O)CHC(CH2)O)*, on the clean faces of conductors", "what_changes": "the face", "about": "These values are gathered from the members' own records, and the series may have further members that aren't given here. A pair of members is compared in the methods that have both. The methods disagree on it if two put it in opposite orders, each by more than any stated margin, and it's otherwise too close to tell if one is within that margin. Signs are counted likewise. A percentage is null where the mean size is within the margin. Agreement between methods doesn't show that they're right.", "quantities": [{"quantity": "the energy of Sc(solid) + 5 CH4(g) + 2 H2O(g) → Sc(CH3C(O)CHC(CH2)O)* + 9 H2(g), in eV", "methods_and_checks": ["Plane-wave PAW DFT. rev-vdW-DF2 made the structures and vibrations, from starts that learned potentials proposed, and r²SCAN+rVV10, optB88-vdW and RPBE are single points on those structures. optB88-vdW is close kin to rev-vdW-DF2, so their agreement shows little, and RPBE has no dispersion, so it binds large fragments too weakly. A star marks what is adsorbed. Each fragment is alone in its cell on a clean face, where a film that grows is crowded and rough. Energies are electronic, with no zero-point energy unless they say so. Against 9 binding energies of H, O and small molecules on Ru, Rh and Ir, derived from measurements, the mean absolute error was 0.33 eV (29% of the mean size) in rev-vdW-DF2, 0.49 (43%) in r²SCAN+rVV10, 0.33 (29%) in optB88-vdW and 0.29 (25%) in RPBE. In rev-vdW-DF2, all of them were too strong. RPBE's error is mostly that of NH₃ and two alkanes, which it binds too weakly or not at all. In rev-vdW-DF2, 7 differences between them of over 0.2 eV (0.61 on average) were 25% off, and 100% had the right sign. So rev-vdW-DF2 missed our pass mark (0.2 eV and 25%, with differences under 50% off and 85% right in sign). Trends between faces are barely tested. No measured case had a halogen, a precursor or a large ligand, or was on Mo or a compound. In all 26 whole reactions that were checked against tabulated enthalpies (of metal halides, carbonyls and RuO₄), all four methods put the way from the gaseous precursor to the film too far uphill, by a mean 1.6 to 1.9 eV a molecule (47% to 57% of the mean size). Their spread doesn't show this error, and how it's shared among the steps is unknown."], "members": [{"member": "Al₃Sc(111)", "rev-vdW-DF2": 2.39, "r²SCAN+rVV10": 2.95, "optB88-vdW": 2.13, "RPBE": 4.33}, {"member": "ScSi(010)", "rev-vdW-DF2": 1.89, "r²SCAN+rVV10": 2.48, "optB88-vdW": 1.52, "RPBE": 4.29}], "agreement": {"margin": 0.05, "all methods but RPBE": {"on_each_member's_sign": {"agree": 2, "disagree": 0}, "on_each_pair's_order": {"agree": 1, "disagree": 0}}, "all methods": {"on_each_member's_sign": {"agree": 2, "disagree": 0}, "on_each_pair's_order": {"agree": 0, "disagree": 0, "too_close_to_tell": 1}}, "r²SCAN+rVV10 against rev-vdW-DF2": {"on_each_member's_sign": {"agree": 2, "disagree": 0}, "on_each_pair's_order": {"agree": 1, "disagree": 0}, "mean_difference": 0.575, "mean_absolute_difference_as_percent_of_the_mean_size": 26.9, "mean_absolute_difference_in_changes_between_members_as_percent_of_their_mean_size": 6.0}, "optB88-vdW against rev-vdW-DF2": {"on_each_member's_sign": {"agree": 2, "disagree": 0}, "on_each_pair's_order": {"agree": 1, "disagree": 0}, "mean_difference": -0.315, "mean_absolute_difference_as_percent_of_the_mean_size": 14.7, "mean_absolute_difference_in_changes_between_members_as_percent_of_their_mean_size": 22.0}, "RPBE against rev-vdW-DF2": {"on_each_member's_sign": {"agree": 2, "disagree": 0}, "on_each_pair's_order": {"agree": 0, "disagree": 0, "too_close_to_tell": 1}, "mean_difference": 2.17, "mean_absolute_difference_as_percent_of_the_mean_size": 101.4, "mean_absolute_difference_in_changes_between_members_as_percent_of_their_mean_size": 92.0}}}]}